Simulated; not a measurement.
{"formula": "HfN", "space_group": "Fm-3m", "property": "sound speeds, the Debye temperature, and rough estimates of the thermal conductivity", "method": {"name": "Christoffel's equation for sound, starting from the crystal as relaxed in revPBE", "program": "dft", "run_in": "revPBE", "by_quantity": ["Debye temperature, longitudinal speed of sound, transverse speed of sound: revPBE, from the elastic constants"], "in_general": "The elastic constants, from strained cells in the ground state's own method, give the speeds and the Debye temperature. Cahill's model gives the conductivity of a glass, and Slack's formula a rough one for the crystal, with no scattering calculated and the anharmonicity guessed from Poisson's ratio. In our test on 51 measured crystals, with r²SCAN's elastic constants, Slack's was typically off by a factor of 2.6, either way. The ground state's own program gives the stresses. Our own scripts fit the elastic constants to them, and apply the published formulas."}, "structure": {"cell": {"a": 4.567}, "sites": [["Hf", "4a", 0, 0, 0], ["N", "4b", 0.5, 0.5, 0.5]], "relaxed_in": "revPBE", "starting_structure": "a measured one from the Crystallography Open Database"}, "values": {"longitudinal_sound_speed_of_a_polycrystal_in_km/s": 5.79, "shear_sound_speed_of_a_polycrystal_in_km/s": 3.31, "Debye_mean_of_the_sound_speeds_in_km/s": 3.63, "highest_sound_speed_in_any_direction_in_km/s": 6.38, "lowest_sound_speed_in_any_direction_in_km/s": 2.88, "acoustic_impedance_of_a_polycrystal_in_MRayl": 77.8, "Debye_temperature_from_the_elastic_constants_in_K": 474, "least_lattice_thermal_conductivity_at_300_K_by_Cahill's_model_in_W/(m_K)": 1.13, "lattice_thermal_conductivity_at_300_K_by_Slack's_formula_in_W/(m_K)": null}, "notes_on_the_results": {"notes": ["Sound, from the elastic constants by the DFT code's revPBE: in a polycrystal 5.79 km/s lengthwise and 3.31 in shear, from a bulk modulus of 255 GPa, a shear modulus of 147 GPa and a density of 13.43 g/cm³. Its acoustic impedance is 77.8 MRayl.", "The three waves' speeds in km/s are 6.38, 2.88 and 2.88 along a. Over all directions they range from 2.88 to 6.38.", "Debye temperature: 474 K, from a mean speed of 3.63 km/s, which is over the single crystal's directions and weights the slowest waves most.", "Cahill's model gives 1.13 W/(m K) at 300 K for the conductivity that its lattice would have as a glass, which is roughly the least that it could have.", "In revPBE it is a metal, whose electrons carry and scatter heat, so Slack's estimate is left out."]}, "run_times": {"this_calculation": ["revPBE relaxation in a fixed cell for the elastic constants, 2 runs (2 atoms, 25×25×25 k-mesh, 1 step): 5 to 7 s each on 16 vCPUs (Intel Xeon)."]}}